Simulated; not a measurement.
{"formula": "Cu5Zn4", "space_group": "I4/mmm", "property": "orbital make-up of the electronic states", "method": {"name": "r²SCAN, with Löwdin's projections of the states", "program": "our DFT code", "known_error": "In our tests on 61 crystals, our DFT code and VASP agreed within 0.05 eV on a centre and 1 point on a share nine times in ten, but another choice of orbitals often changes a share by 10 to 60% of itself, and typically moves a centre by 0.1 eV, or by 0.3 for an early metal's d and 0.7 for a metal's p."}, "notes": ["Our DFT code projects the states on free atoms' orbitals, made orthogonal by Löwdin's method, and our own script averages over energy, so counts and shares are approximate.", "A shell's centre is the mean energy of the middle 80% of its filled states, over all its element's atoms, and its marks are the means around their 10% and 90% points. Its count includes its share of the bonds, so a formally empty shell has one too.", "In our tests against measurement (in arXiv:1505.05245 and arXiv:2007.11150), r²SCAN put the d states of Zn and Cd 1.6 to 3.2 eV too high.", "Energies are from the Fermi level, and states are counted down to −12 eV, or −17 for Zn 3d. A shell may have gaps between its marks, so its centre is a mean and needn't be a level. Weight in a distant band can pull a mark far out, and the centre too.", "Densities of states are of both spins, and are converged to about 5%, except beside narrow peaks and in dips. Those at the Fermi level are averaged over about 0.1 eV, so beside a steep edge they take in its tail."], "caution": "Some of these results are doubtful; see the notes after them.", "structure": {"cell": {"a": 7.762, "c": 3.702}, "sites": [["Cu", "2a", 0, 0, 0], ["Cu", "8h", 0.3343, 0.3343, 0], ["Zn", "8i", 0.3239, 0, 0]], "relaxed_in": "r²SCAN", "starting_structure": "a calculated one from the Alexandria database"}, "values": {"filled_shells": {"Cu 3d": {"electrons_per_atom": 9.8, "centre_eV": -3.29, "lower_mark_eV": -4.6, "upper_mark_eV": -2.3}, "Zn 3d": {"electrons_per_atom": 10.0, "centre_eV": -7.83, "lower_mark_eV": -8.3, "upper_mark_eV": -7.2}}, "states_at_the_fermi_level_per_eV_per_atom": 0.27, "mean_states_per_eV_per_atom_in_ranges_from_the_fermi_level": {"−1.5 to 0 eV": 0.3, "−0.3 to 0 eV": 0.27, "0 to 0.3 eV": 0.26, "0 to 1.5 eV": 0.22}, "shares_at_the_fermi_level_percent": {"Cu 3d": 16, "Zn 3d": 1, "the rest": 83}, "states_at_the_fermi_level_per_eV_per_atom_of_its_element": {"Cu 3d": 0.078, "Zn 3d": 0.007}}, "ground_state": {"method": "r²SCAN", "program": "our DFT code", "energy_above_hull_meV_per_atom": 22, "magnetic_order": "none"}, "notes_on_the_results": {"notes": ["Within 1.5 eV of the Fermi level the density of states, per eV and atom and averaged over about 0.1 eV, is highest (0.36) at −1.20 eV. Within 1.5 eV of the Fermi level it is lowest (0.18) at the upper end of that range.", "The rest of the states lies in shells that aren't named, such as most elements' outer s, or in no orbital, as between the atoms. At the Fermi level it is so large that the named shells are a poor description. Most metals' empty p shells aren't projected on, so their neighbours' counts and shares take in part of that weight."]}, "run_times": {"this_property": ["Our DFT code, r²SCAN single point with density of states (9 atoms, 11×11×11 k-mesh, 20×20×20 k-mesh for the density of states): 34 s on 16 vCPUs (AMD EPYC)."]}}